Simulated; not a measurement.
{"formula": "Li6CaCl8", "space_group": "Fm-3m", "property": "relaxed structure and formation energy", "method": {"name": "r²SCAN", "program": "dft", "known_error": "On oxides and halides in our tests, it missed measured formation enthalpies by 0.07 eV per atom and volumes by 1% on average. Its competing phases and elements may have used any of our builds. Put on one zero, their energies agreed within 0.13 meV per atom in nine of ten, but about one magnetic run in fifty ended in another state."}, "notes": ["A learned potential took the relaxation's first steps, and DFT finished it. No distortion of lower symmetry was looked for, except any that an order of spins or orbitals brings, so the crystal may be unstable against one.", "The hull is built from a list of measured and predicted phases of these elements, in the same method. Most of those were relaxed by a learned potential and then loosely by DFT, which in a few left the potential's cell as it was.", "A label such as Cl1 counts that element's sites, in the structure's order.", "The formation energy is relative to bcc Li, fcc Ca and Cl₂ molecules.", "Our list of phases has no other structure of this formula, so none was compared.", "The gap of a halide in r²SCAN is typically 25 to 35% too narrow, by our tests."], "values": {"formation_energy_eV_per_atom": -2.171, "energy_above_hull_meV_per_atom": 34, "cohesive_energy_eV_per_atom": 3.63, "band_gap_eV": 6.87, "gap_is_direct": true, "least_direct_gap_eV": 6.87, "density_g_per_cm3": 2.13, "volume_Å3_per_atom": 19.0, "magnetic_order": "none", "dimensions_of_bonding": 3, "is_polar": false, "nearest_neighbours_Å": {"Li–Cl": 2.61, "Ca–Cl": 2.66}, "neighbours": {"Li": "6 Cl at 2.61 Å [LiCl₆ octahedron]", "Ca": "6 Cl at 2.66 Å [CaCl₆ octahedron]", "Cl1": "6 Li at 2.61 Å", "Cl2": "4 Li at 2.61 Å and 1 Ca at 2.66 Å"}, "shortest_distances_of_other_pairs_Å": {"Li–Li": 3.69, "Li–Ca": 3.69}, "lowest_mixture_of_other_formulas": [{"formula": "LiCl", "space_group": "Fm-3m", "share_of_atoms": 0.8, "formation_energy_eV_per_atom": -2.071, "structure_is_from": "the Materials Project"}, {"formula": "CaCl2", "space_group": "Pbcn", "share_of_atoms": 0.2, "formation_energy_eV_per_atom": -2.74, "structure_is_from": "the Materials Project"}], "energy_above_that_mixture_meV_per_atom": 34}, "structure": {"cell": {"a": 10.447}, "sites": [["Li", "24d", 0, 0.25, 0.25], ["Ca", "4a", 0, 0, 0], ["Cl", "8c", 0.25, 0.25, 0.25], ["Cl", "24e", 0.2545, 0, 0]], "relaxed_in": "r²SCAN", "before_relaxation": {"source": "a calculated one from the Alexandria database", "space_group": "Fm-3m", "cell": {"a": 10.538}, "sites": [["Li", "24d", 0, 0.25, 0.25], ["Ca", "4a", 0, 0, 0], ["Cl", "8c", 0.25, 0.25, 0.25], ["Cl", "24e", 0.2537, 0, 0]]}}, "notes_on_the_results": {"notes": ["Through its 6 Cl, Li shares edges with 8 Li and 2 Ca, and corners with 6 Li (Li–Cl–Li 178 to 180°). Through its 6 Cl, Ca shares edges with 12 Li.", "No moments survive from a start with parallel spins.", "The band gap is direct, at Γ."]}, "run_times": {"relaxation_and_ground_state": ["The learned potential PET-MAD, first guess at the structure, which DFT may not use (15 atoms): 12 s on 4 vCPUs (AMD EPYC).", "r²SCAN single point, 2 runs (15 atoms): 4 s (3×3×3 k-mesh, spin-polarised) and 5 s (5×5×5 k-mesh) on 4 vCPUs (AMD EPYC).", "r²SCAN relaxation (15 atoms, 3×3×3 k-mesh, 3 steps): 6 s on 4 vCPUs (Intel Xeon).", "r²SCAN single point with band energies, 2 runs (15 atoms, 3×3×3 k-mesh): 5 s (bands at 20 k-points) and 6 s (bands at 2 k-points) on 4 vCPUs.", "Together these used 2.5 vCPU-minutes."]}}